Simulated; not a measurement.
{"formula": "YIrCu", "space_group": "Imma", "property": "electric field gradients and quadrupole couplings", "method": {"name": "r²SCAN", "program": "dft", "known_error": "These runs use's own PAW data, which differ from the ground state's."}, "notes": ["The gradients are for atoms at rest. Vzz is the tensor's principal value of largest size. A coupling is the size of eQVzz/h, for the isotope's tabulated quadrupole moment Q (Stone, IAEA, INDC(NDS)-0833, 2021).", "Spin–orbit coupling is left out, which can move the gradients at and beside Ir. In our tests it moved some heavy elements' by next to nothing, and Bi's in Bi₂Se₃ by over half."], "caution": "Some of these results are doubtful; see the notes after them.", "structure": {"cell": {"a": 4.948, "b": 5.53, "c": 7.448}, "sites": [["Y", "4e", 0, 0.25, 0.6236], ["Ir", "4a", 0, 0, 0], ["Cu", "4c", 0.25, 0.25, 0.25]], "relaxed_in": "r²SCAN", "starting_structure": "a calculated one from the Alexandria database"}, "values": {"sites": {"Y": {"Vzz_1e21_V_per_m2": -1.33, "asymmetry": 0.68}, "Ir": {"Vzz_1e21_V_per_m2": -32.6, "asymmetry": 0.5, "Vzz_axis": "at 48° to its shortest bond (to Cu)", "isotope": "191Ir", "quadrupole_coupling_size_MHz": 644, "highest_NQR_line_MHz": 335}, "Cu": {"Vzz_1e21_V_per_m2": -5.49, "asymmetry": 0.66, "isotope": "63Cu", "quadrupole_coupling_size_MHz": 29.2, "highest_NQR_line_MHz": 15.6}}}, "ground_state": {"method": "r²SCAN", "program": "dft", "energy_above_hull_meV_per_atom": 3, "magnetic_order": "none"}, "notes_on_the_results": {"notes": ["By Löwdin's projections in the DFT code, Ir's d orbitals hold 8.16 electrons, and dxy + dx²−y² − (dxz + dyz)/2 − dz² is +0.12, with z along the axis of Vzz. These counts move charge from anions to cations, so they compare only between sites with like neighbours, and to about 0.03 electron. A positive imbalance makes Vzz more positive, but uneven p orbitals, which aren't counted, often outweigh it.", "The gradient at Ir is less sure than the known error says.", "At Y and Cu, a coarser mesh of k-points may change the gradient by up to a quarter, or by 0.04 × 10²¹ V/m² where it is small."]}, "run_times": {"this_property": ["r²SCAN single point with electric field gradients (6 atoms, 3,888 k-points): 2.5 min on 4 vCPUs (Intel Xeon).", "r²SCAN single point with electric field gradients on a coarser k-mesh as a check (6 atoms, 1,728 k-points): 27 s on 4 vCPUs (Intel Xeon).", "r²SCAN single point (6 atoms, 10×10×10 k-mesh): 27 s on 4 vCPUs (AMD EPYC).", "Together these used 13 vCPU-minutes."]}}